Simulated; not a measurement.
{"formula": "BaPd5", "space_group": "P6/mmm", "property": "phonon-limited electrical resistivity", "method": {"name": "Harmonic phonons and their coupling to the electrons by linear response in r²SCAN, without spin–orbit coupling, and then the Boltzmann equation, whose result our own script scales to the converged plasma energy", "program": "dft", "known_error": "In our tests it gave 0.35 to 1.6 times the measured resistivities of 37 compounds, and typically 0.85 times."}, "notes": ["The mesh of phonons stands for a supercell 11 Å wide. The electrons' smearing of 0.4 eV, with which the phonons were calculated, can hide a weak charge-density wave. For the sums over the Fermi surface, the phonons and their coupling were interpolated onto a much denser mesh.", "The resistivity that is given without an axis is the inverse of the conductivity's mean over directions, the mean free path is a mean too, and the plasma energy a root mean square.", "Spin fluctuations are left out, and if they are strong here they would add to the resistivity.", "In our tests on 20 superconductors, λ in r²SCAN was typically 1.5 times the value inferred from experiment."], "caution": "Some of these results are doubtful; see the notes after them.", "values": {"resistivity_300K_microohm_cm": 27, "resistivity_by_axis_300K_microohm_cm": {"a": 31, "c": 22}, "resistivity_rise_300K_percent_per_K": 0.35, "resistivity_77K_microohm_cm": 5.7, "resistivity_of_8nm_wire_along_best_of_three_axes_300K_microohm_cm": 28, "current_weighted_mean_free_path_300K_nm": 5.0, "drude_lifetime_300K_fs": 10, "electronic_thermal_conductivity_by_wiedemann_franz_300K_W_per_m_K": 27, "plasma_energy_eV": 4.2, "plasma_energy_by_axis_eV": {"a": 3.8, "c": 4.9}, "root_mean_square_fermi_speed_1e6_m_per_s": 0.38, "states_of_both_spins_at_fermi_level_per_eV_per_atom": 0.9, "electron_phonon_coupling_lambda": 0.38, "transport_electron_phonon_coupling": 0.42, "phonon_energy_below_which_half_of_the_transport_coupling_lies_meV": 9.6, "phonon_energy_below_which_half_of_the_resistivity_at_77K_lies_meV": 8.9}, "structure": {"cell": {"a": 5.547, "c": 4.354}, "sites": [["Ba", "1a", 0, 0, 0], ["Pd", "2c", "1/3", "2/3", 0], ["Pd", "3g", 0.5, 0, 0.5]], "relaxed_in": "r²SCAN", "starting_structure": "a calculated one from the Materials Project"}, "ground_state": {"method": "r²SCAN", "program": "dft", "energy_above_hull_meV_per_atom": 0, "magnetic_order": "none"}, "notes_on_the_results": {"notes": ["In μΩ cm, the resistivity is 1207 times the transport coupling, λ_tr, over the square of the plasma energy in eV, times 0.98 for how fully 300 K excites the phonons, and times 0.96 for the rest: the current favours the states that scatter least, and the bands change within kT of the Fermi level. The rise with temperature and the value at 77 K are by Ziman's formula, which at 77 K lay 10 to 80% above the full Boltzmann equation in our tests.", "The wire is a square one along c, the best of three directions at right angles, whose walls scatter every electron diffusely. Wires in other directions may differ: in our two tests on cubic metals, they gave up to 7% more in NiAl, and about twice as much in ReO₃.", "The mean free path isn't scaled to the converged plasma energy, and its convergence with the mesh for the Fermi surface wasn't checked. With an eighth of the points on the mesh for the Fermi surface, the resistivity comes out within 1%, and the wire's differs by under 1%. The full mesh's density of states is within 3% of the converged one. The phonons' own mesh wasn't refined. At q = (0, 0, 0.5) and q = (0.5, 0, 0.5) in the reciprocal axes of the cell that is given, where a distortion would double the primitive cell, the phonons are merely interpolated, so an instability there could be missed."]}, "run_times": {"this_property": ["r²SCAN single point, 2 runs (6 atoms): 5 s (96 k-points) and 8 s (972 k-points) on 4 vCPUs.", "r²SCAN relaxation (6 atoms, 441 k-points, 3 steps): 18 s on 4 vCPUs (Intel Xeon Platinum 8259CL).", "r²SCAN DFPT electron–phonon coupling with its ground state, Boltzmann resistivity and Eliashberg equations (6 atoms, 324 k-points, 12-point q-mesh, 6,144-point fine k- and q-mesh): 9.2 min on 16 vCPUs (AMD EPYC).", "Together these used 2.5 vCPU-hours."]}}